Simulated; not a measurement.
{"material": "amorphous Al₀.₉Sn₀.₁O₁.₅₅ on GaN", "family": "amorphous insulators on GaN and silicon carbide", "design": {"channel": "GaN", "host": "Al", "guest": "Sn", "share": 0.1, "nitrogen": 0}, "what": "one cell of amorphous Al₀.₉Sn₀.₁O₁.₅₅", "formula": "Al44Sn5O76", "method": "Quenched from the melt with the learned potential PET-MAD, which also gave the vibrations, and relaxed with its cell in r²SCAN (our DFT code). The gap with vibrations is from one snapshot, so its difference from the gap at rest is noisy. A gap is at Γ. It passes over one filled level for every 20 anions, and up to as many empty ones that are spread over fewer than ten atoms. The number of empty levels that are passed over is 1 in r²SCAN, 1 in HSE06, and in dielectric-dependent PBE0 1 at rest and 0 in the snapshot. So those four gaps may not all end on the same level. With no empty level passed over in each, and the same filled ones, the gaps would be 2.54, 3.67, 5.82 and 6.13 eV. Our DFT code is version 0.2.0, and VASP is version 6.6.1, in our patched build r10. PET-MAD gives forces in two ways, as the gradient of its energy and by a quicker direct prediction, which needn't agree with it. This cell was quenched with the gradient, and the glasses in the method's own check against measurements with the direct forces. The optical permittivity is from r²SCAN in VASP.", "check_against_measurements": {"summary": "Barriers for holes were compared with 18 photoemission values from three groups, mostly of simple oxides on GaN. A change of insulator within one group's values was 0.63 eV off, against 1.03 eV for predicting no change, but among the metal oxides alone it was hardly better than predicting no change. Barriers for electrons failed the same check (1.6 eV off, no better than no change), and oxynitrides, the interface's own dipole and the other properties are unchecked.", "properties": {"barrier for holes": {"bar": "missed, with an error in a change of 0.63 eV, where 0.5 was allowed and predicting no change gives 1.03", "least_change_taken_as_resolved": "0.65 eV"}}, "failed": {"barrier for electrons": "an error in a change of 1.63 eV, against a bar of 0.50 and 1.60 for predicting no change"}}, "known_limit": "Against 12 measured cases on GaN and SiC, ten of this method's conduction edges were within about 0.8 eV, as often high as low. MgO's was about 3 eV too low, and that of an oxide of Al and Ti 1.5 eV too high. So a change in the barrier for electrons between insulators was no better than predicting none.", "caveats": ["By our own rule, a cell is partly crystallised if its cations' strongest Bragg peak is over half a perfect crystal's. Glassy ones have 0.15 to 0.4 of it, and some lie between.", "The hybrid's gaps of these glasses can miss those of real films by about 2 eV either way. Silica's is 9.9 eV against a measured 8.9 (Afanas'ev and Stesmans, 2000), and MgO's barriers on GaN are 2.3 eV for holes and 0.1 for electrons, against a measured 1.2 and 2.8 (Supardan and colleagues, 2019)."], "quench_ps": 13.8, "partly_crystallised": false, "density_g_cm3": 2.938, "optical_permittivity_zz": 2.576, "gap_ev": {"r2scan": 3.594, "hse06": 4.714, "dielectric_dependent_pbe0": 6.883, "dielectric_dependent_pbe0_with_vibrations": null}, "cations": {"Al": {"anions_around": 4.295, "median_bond_angstrom": 1.793}, "Sn": {"anions_around": 5.2, "median_bond_angstrom": 2.057}}, "largest_force_left_ev_angstrom": 0.501, "structure_from_learned_potential": {"lattice_angstrom": [[11.925, 0.0, 0.0], [0.0, 11.925, 0.0], [0.0, 0.0, 11.925]], "sites_fractional": [["Al", 0.4137, 0.8562, 0.5537], ["O", 0.8877, 0.0226, 0.6769], ["O", 0.4422, 0.3865, 0.7928], ["O", 0.4374, 0.739, 0.7445], ["Al", 0.4275, 0.9954, 0.7802], ["O", 0.0609, 0.2798, 0.9745], ["O", 0.2631, 0.1779, 0.9095], ["Al", 0.3376, 0.6961, 0.0049], ["O", 0.7171, 0.8339, 0.691], ["Sn", 0.5995, 0.7617, 0.8255], ["Al", 0.9783, 0.9048, 0.9498], ["O", 0.9092, 0.2802, 0.6754], ["O", 0.4462, 0.7976, 0.0165], ["Al", 0.5663, 0.9913, 0.9789], ["O", 0.9453, 0.8253, 0.6206], ["Al", 0.474, 0.2548, 0.494], ["O", 0.3053, 0.5328, 0.6734], ["O", 0.7279, 0.3167, 0.9977], ["O", 0.1699, 0.1292, 0.3256], ["O", 0.9436, 0.1869, 0.3305], ["O", 0.0637, 0.7894, 0.9826], ["Al", 0.5065, 0.5436, 0.1305], ["O", 0.3687, 0.3298, 0.5611], ["Sn", 0.3427, 0.9082, 0.0967], ["O", 0.5246, 0.1272, 0.5673], ["Al", 0.1524, 0.525, 0.6762], ["O", 0.0558, 0.0302, 0.9072], ["O", 0.238, 0.7641, 0.3508], ["Al", 0.9182, 0.1099, 0.2092], ["O", 0.5527, 0.8947, 0.5402], ["Al", 0.3614, 0.1746, 0.0314], ["Al", 0.9178, 0.9531, 0.5409], ["O", 0.2468, 0.7575, 0.1031], ["Al", 0.6409, 0.5619, 0.5323], ["Al", 0.0599, 0.1435, 0.4187], ["O", 0.7939, 0.2904, 0.4716], ["Al", 0.1188, 0.6902, 0.8783], ["Al", 0.5568, 0.1946, 0.699], ["O", 0.7434, 0.4949, 0.6104], ["O", 0.404, 0.1573, 0.3971], ["Al", 0.6835, 0.8339, 0.5471], ["Al", 0.2705, 0.4679, 0.2732], ["Al", 0.2946, 0.2084, 0.3175], ["O", 0.4719, 0.1297, 0.7948], ["O", 0.9545, 0.4433, 0.0828], ["Al", 0.2313, 0.6683, 0.454], ["O", 0.5518, 0.3185, 0.3929], ["Al", 0.6843, 0.6644, 0.3273], ["O", 0.6828, 0.6997, 0.4894], ["Al", 0.8805, 0.3194, 0.3621], ["O", 0.7864, 0.9206, 0.4726], ["O", 0.244, 0.341, 0.3493], ["O", 0.26, 0.962, 0.2345], ["O", 0.3756, 0.9428, 0.4429], ["Sn", 0.9391, 0.5283, 0.2372], ["O", 0.8229, 0.3755, 0.2379], ["Al", 0.4282, 0.4215, 0.653], ["O", 0.4172, 0.4915, 0.2519], ["Al", 0.8512, 0.8811, 0.7284], ["O", 0.2701, 0.7059, 0.8761], ["O", 0.0871, 0.1911, 0.7457], ["O", 0.5976, 0.4224, 0.1767], ["Al", 0.5946, 0.359, 0.0461], ["O", 0.1364, 0.3912, 0.7551], ["Al", 0.1849, 0.0783, 0.1834], ["O", 0.1145, 0.5865, 0.9904], ["Al", 0.7595, 0.9934, 0.0864], ["Al", 0.0611, 0.3143, 0.6445], ["O", 0.0177, 0.0163, 0.4675], ["O", 0.173, 0.4592, 0.1674], ["O", 0.4616, 0.2879, 0.0207], ["O", 0.0651, 0.6235, 0.7573], ["O", 0.6739, 0.8152, 0.291], ["O", 0.1413, 0.6669, 0.5683], ["O", 0.3764, 0.5647, 0.0472], ["O", 0.4417, 0.8559, 0.2303], ["O", 0.5123, 0.5461, 0.6097], ["O", 0.5456, 0.9282, 0.8471], ["O", 0.2338, 0.3922, 0.9508], ["O", 0.7996, 0.0184, 0.2307], ["O", 0.5747, 0.3234, 0.6236], ["Sn", 0.3932, 0.4312, 0.938], ["Al", 0.4033, 0.6368, 0.6449], ["O", 0.0879, 0.2591, 0.5041], ["Al", 0.5712, 0.8068, 0.1785], ["Al", 0.1299, 0.4032, 0.4364], ["Al", 0.0641, 0.7447, 0.6615], ["O", 0.8127, 0.6137, 0.2898], ["O", 0.9965, 0.4202, 0.3586], ["O", 0.8854, 0.8463, 0.8583], ["Al", 0.1598, 0.2857, 0.8599], ["Al", 0.7446, 0.1955, 0.9037], ["O", 0.3094, 0.9474, 0.8643], ["O", 0.5818, 0.6593, 0.1842], ["O", 0.5507, 0.4864, 0.987], ["O", 0.6934, 0.2158, 0.7642], ["O", 0.2129, 0.5344, 0.3955], ["O", 0.3613, 0.7187, 0.5314], ["O", 0.2965, 0.1864, 0.1656], ["O", 0.3581, 0.9191, 0.673], ["O", 0.6, 0.0296, 0.3505], ["Al", 0.5453, 0.4328, 0.3147], ["Al", 0.1097, 0.4371, 0.038], ["O", 0.6841, 0.0841, 0.985], ["O", 0.1473, 0.821, 0.7553], ["Al", 0.1093, 0.6966, 0.0958], ["O", 0.0282, 0.6612, 0.2067], ["Al", 0.9437, 0.1478, 0.7452], ["O", 0.4441, 0.0458, 0.0396], ["Al", 0.494, 0.0394, 0.4463], ["Al", 0.7174, 0.9515, 0.339], ["Al", 0.9867, 0.146, 0.9985], ["Al", 0.2941, 0.8218, 0.7787], ["O", 0.047, 0.0963, 0.1382], ["O", 0.6384, 0.9037, 0.0808], ["O", 0.8745, 0.1959, 0.0962], ["O", 0.8847, 0.1606, 0.8806], ["O", 0.2244, 0.0157, 0.0472], ["Al", 0.2025, 0.0414, 0.9056], ["O", 0.8945, 0.977, 0.0437], ["Sn", 0.7519, 0.3329, 0.6217], ["O", 0.084, 0.4486, 0.5704], ["Al", 0.8466, 0.3396, 0.0982], ["Al", 0.3241, 0.8727, 0.3273], ["O", 0.61, 0.5431, 0.3863]]}, "structure_after_r2scan": {"lattice_angstrom": [[11.505, -0.227, 0.034], [-0.227, 12.243, 0.102], [0.034, 0.102, 12.031]], "sites_fractional": [["Al", 0.4094, 0.844, 0.5537], ["O", 0.895, 0.0108, 0.6823], ["O", 0.4429, 0.3811, 0.7879], ["O", 0.4801, 0.6905, 0.7773], ["Al", 0.4123, 0.0177, 0.7782], ["O", 0.0153, 0.2536, 0.9891], ["O", 0.2488, 0.1883, 0.9309], ["Al", 0.3571, 0.7162, 0.9785], ["O", 0.7287, 0.8258, 0.6991], ["Sn", 0.5662, 0.8233, 0.7506], ["Al", 0.9668, 0.8941, 0.959], ["O", 0.9072, 0.2626, 0.67], ["O", 0.449, 0.8404, 0.986], ["Al", 0.5552, 0.9755, 0.9831], ["O", 0.932, 0.8171, 0.6155], ["Al", 0.464, 0.2688, 0.4882], ["O", 0.2992, 0.5269, 0.6972], ["O", 0.745, 0.3134, 0.9898], ["O", 0.1679, 0.1314, 0.3237], ["O", 0.9435, 0.1872, 0.3436], ["O", 0.0679, 0.7946, 0.9861], ["Al", 0.5156, 0.5514, 0.1084], ["O", 0.3506, 0.3335, 0.557], ["Sn", 0.3411, 0.9138, 0.1002], ["O", 0.5155, 0.1304, 0.5647], ["Al", 0.1443, 0.507, 0.7029], ["O", 0.0404, 0.0204, 0.9095], ["O", 0.2649, 0.756, 0.3619], ["Al", 0.9143, 0.1095, 0.2281], ["O", 0.559, 0.8355, 0.5781], ["Al", 0.3674, 0.1818, 0.0331], ["Al", 0.9221, 0.95, 0.5461], ["O", 0.2678, 0.7595, 0.0918], ["Al", 0.6432, 0.5504, 0.5313], ["Al", 0.0649, 0.1455, 0.4269], ["O", 0.7878, 0.3078, 0.4608], ["Al", 0.1112, 0.7031, 0.872], ["Al", 0.5453, 0.205, 0.6908], ["O", 0.7455, 0.4881, 0.6146], ["O", 0.3968, 0.1647, 0.3935], ["Al", 0.7095, 0.8094, 0.5511], ["Al", 0.2796, 0.4804, 0.2796], ["Al", 0.2919, 0.2177, 0.3072], ["O", 0.4451, 0.1502, 0.7823], ["O", 0.9819, 0.4468, 0.068], ["Al", 0.2313, 0.6626, 0.4625], ["O", 0.5335, 0.3346, 0.38], ["Al", 0.7154, 0.6592, 0.3425], ["O", 0.7176, 0.6822, 0.4967], ["Al", 0.8896, 0.3219, 0.3561], ["O", 0.7881, 0.915, 0.477], ["O", 0.2467, 0.347, 0.3374], ["O", 0.2605, 0.9595, 0.2422], ["O", 0.3861, 0.9386, 0.4506], ["Sn", 0.9619, 0.5186, 0.2298], ["O", 0.8602, 0.3592, 0.2155], ["Al", 0.4227, 0.4164, 0.6496], ["O", 0.4236, 0.5032, 0.2323], ["Al", 0.8689, 0.8749, 0.7384], ["O", 0.2699, 0.7386, 0.8594], ["O", 0.0854, 0.1862, 0.76], ["O", 0.6134, 0.4383, 0.1676], ["Al", 0.614, 0.3668, 0.0435], ["O", 0.1133, 0.3839, 0.7802], ["Al", 0.1803, 0.0709, 0.1873], ["O", 0.1326, 0.6063, 0.9818], ["Al", 0.7504, 0.0225, 0.0952], ["Al", 0.0664, 0.3026, 0.6542], ["O", 0.0267, 0.0184, 0.4773], ["O", 0.1783, 0.5, 0.1774], ["O", 0.4708, 0.293, 0.0184], ["O", 0.0633, 0.619, 0.7579], ["O", 0.6815, 0.8016, 0.3027], ["O", 0.1145, 0.6698, 0.5481], ["O", 0.3869, 0.581, 0.0111], ["O", 0.4498, 0.8597, 0.2259], ["O", 0.5053, 0.5415, 0.6019], ["O", 0.5481, 0.9597, 0.8292], ["O", 0.2281, 0.3934, 0.9671], ["O", 0.7984, 0.0112, 0.2418], ["O", 0.5652, 0.3255, 0.6076], ["Sn", 0.399, 0.4322, 0.9298], ["Al", 0.4061, 0.626, 0.6662], ["O", 0.0996, 0.2555, 0.5124], ["Al", 0.5841, 0.8063, 0.1835], ["Al", 0.1452, 0.3987, 0.4492], ["Al", 0.0454, 0.7273, 0.6523], ["O", 0.8272, 0.5903, 0.2907], ["O", 0.0109, 0.4207, 0.3646], ["O", 0.8866, 0.8225, 0.8643], ["Al", 0.1343, 0.2849, 0.8887], ["Al", 0.7283, 0.1952, 0.8987], ["O", 0.2767, 0.98, 0.8374], ["O", 0.5804, 0.674, 0.144], ["O", 0.5616, 0.4835, 0.976], ["O", 0.6818, 0.2253, 0.7587], ["O", 0.2337, 0.5296, 0.4115], ["O", 0.3479, 0.713, 0.5652], ["O", 0.2971, 0.1814, 0.1636], ["O", 0.3789, 0.8977, 0.6886], ["O", 0.5969, 0.0119, 0.3693], ["Al", 0.5504, 0.4464, 0.3006], ["Al", 0.1329, 0.4762, 0.0439], ["O", 0.6635, 0.0882, 0.985], ["O", 0.1119, 0.8197, 0.7479], ["Al", 0.1221, 0.7047, 0.0923], ["O", 0.0299, 0.6657, 0.1968], ["Al", 0.9381, 0.138, 0.7506], ["O", 0.4362, 0.0502, 0.0311], ["Al", 0.4832, 0.0593, 0.4404], ["Al", 0.7171, 0.9414, 0.3461], ["Al", 0.9553, 0.1098, 0.0042], ["Al", 0.2536, 0.8538, 0.7751], ["O", 0.0339, 0.0759, 0.1481], ["O", 0.6382, 0.915, 0.0933], ["O", 0.8491, 0.1675, 0.1063], ["O", 0.8633, 0.1403, 0.8764], ["O", 0.2122, 0.0057, 0.0506], ["Al", 0.1859, 0.0569, 0.9174], ["O", 0.8734, 0.9738, 0.0321], ["Sn", 0.7557, 0.3309, 0.6164], ["O", 0.0966, 0.4369, 0.5853], ["Al", 0.893, 0.3178, 0.072], ["Al", 0.3362, 0.8726, 0.3272], ["O", 0.6107, 0.5521, 0.3841]]}, "notes_on_the_results": {"why_null": "Values of dielectric_dependent_pbe0_with_vibrations that aren't known to be sound are left out."}, "run_times": ["r²SCAN and HSE06 on the channel's crystal in our DFT code (4 atoms): 11 s on 16 vCPUs (Intel Xeon).", "melt and quench of the insulator on the channel with PET-MAD, 10 runs (307 atoms): 1,553 to 4,521 s each on 16 vCPUs (AMD EPYC).", "r²SCAN relaxation of the stack in our DFT code, 10 runs (397 atoms): 429 to 1,533 s each on 16 vCPUs (AMD EPYC, Intel Xeon).", "melt, quench and vibrations of the glass with PET-MAD, on its energy's gradient, 6 runs (125 atoms): 2,498 to 5,514 s each on 4 vCPUs (AMD EPYC, Intel Xeon).", "r²SCAN relaxation of the glass in our DFT code, 6 runs (125 atoms): 71 to 887 s each on 16 vCPUs (AMD EPYC, Intel Xeon).", "levels of the glass in our DFT code, once with HSE06 and twice with dielectric-dependent PBE0, 6 runs (125 atoms): 195 to 324 s each on 16 vCPUs (AMD EPYC)."]}